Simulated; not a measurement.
{"formula": "ErAs", "space_group": "Fm-3m", "property": "orbital make-up of the electronic states", "method": {"name": "r²SCAN, with Löwdin's projections of the states", "program": "our DFT code", "known_error": "In our tests on 61 crystals, our DFT code and VASP agreed within 0.05 eV on a centre and 1 point on a share nine times in ten, but another choice of orbitals often changes a share by 10 to 60% of itself, and typically moves a centre by 0.1 eV, or by 0.3 for an early metal's d and 0.7 for a metal's p."}, "notes": ["Our DFT code projects the states on free atoms' orbitals, made orthogonal by Löwdin's method, and our own script averages over energy, so counts and shares are approximate.", "A shell's centre is the mean energy of the middle 80% of its filled states, over all its element's atoms, and its marks are the means around their 10% and 90% points. Its count includes its share of the bonds, so a formally empty shell has one too.", "Energies are from the Fermi level, and states are counted down to −17 eV. A shell may have gaps between its marks, so its centre is a mean and needn't be a level. Weight in a distant band can pull a mark far out, and the centre too.", "Densities of states are of both spins, and are converged to about 5%, except beside narrow peaks and in dips. Those at the Fermi level are averaged over about 0.1 eV, so beside a steep edge they take in its tail.", "The rest of the states lies in shells that aren't named, such as most elements' outer s, or in no orbital, as between the atoms. Most metals' empty p shells aren't projected on, so their neighbours' counts and shares take in part of that weight.", "The d shell of Er is wide enough to take in part of the neighbours' states, so its weight in the filled states and at the Fermi level can be too high.", "The remaining notes are on the crystal's structure and ground state.", "Er is calculated as trivalent, with its 4f electrons held in the core, so their moment and levels are left out. Its PAW file is pslibrary's, regenerated with an added f projector that was set by agreement with VASP."], "values": {"filled_shells": {"Er 5d": {"electrons_per_atom": 2.0, "centre_eV": null, "lower_mark_eV": null, "upper_mark_eV": -1.3}, "As 4s": {"electrons_per_atom": 1.5, "centre_eV": -10.48, "lower_mark_eV": -11.0, "upper_mark_eV": -9.7}, "As 4p": {"electrons_per_atom": 4.0, "centre_eV": -2.39, "lower_mark_eV": -3.9, "upper_mark_eV": -1.2}}, "states_at_the_fermi_level_per_eV_per_atom": 0.081, "mean_states_per_eV_per_atom_in_ranges_from_the_fermi_level": {"−1.5 to 0 eV": 0.31, "−0.3 to 0 eV": 0.074, "0 to 0.3 eV": 0.081, "0 to 1.5 eV": 0.16}, "shares_at_the_fermi_level_percent": {"Er 5d": 52, "As 4p": 45, "the rest": 2}, "states_at_the_fermi_level_per_eV_per_atom_of_its_element": {"Er 5d": 0.085, "As 4s": 0.0, "As 4p": 0.073}}, "structure": {"cell": {"a": 5.746}, "sites": [["Er", "4a", 0, 0, 0], ["As", "4b", 0.5, 0.5, 0.5]], "relaxed_in": "r²SCAN", "starting_structure": "a measured one from the Crystallography Open Database"}, "ground_state": {"method": "r²SCAN", "program": "our DFT code", "energy_above_hull_meV_per_atom": 0, "magnetic_order_without_4f_moments": "none"}, "notes_on_the_results": {"notes": ["Part of Er 5d lies far down, among the s bands, which pull its lower mark down to −9.6 eV, and can pull its centre too, which comes out at −3.05 eV, so neither is given as a value.", "Within 1.5 eV of the Fermi level the density of states, per eV and atom and averaged over about 0.1 eV, is highest (0.81) at the lower end of that range. Within 1.5 eV of the Fermi level it is lowest (0.073) at −0.20 eV."]}, "run_times": {"this_property": ["Our DFT code, r²SCAN single point with density of states (2 atoms, 11×11×11 k-mesh, 20×20×20 k-mesh for the density of states): 7 s on 4 vCPUs (AMD EPYC)."]}}